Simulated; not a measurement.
{"formula": "NiIrO4", "space_group": "Cmmm", "property": "Bader charges", "method": {"name": "r²SCAN+U (U = 2.4 eV on Ni), with Bader's analysis of the density", "program": "our DFT code", "known_error": "In our tests on over 100 crystals, our DFT code's and VASP's mean charges of an element differed by 0.01 e in the median, and by about 0.3 e at most, in perchlorates, where our DFT code's match a calculation with all the electrons."}, "notes": ["A Bader charge is not an oxidation state: in a salt it's usually smaller, and in an alloy it also counts how the atoms share the space.", "Our own script averages the atoms' charges, and gives any maximum of the density on a bond between two like atoms of a non-metal or metalloid to those atoms.", "Electrons between the atoms, as in an electride, count as an atom's unless the density has a maximum there.", "The values leave out spin–orbit coupling.", "The remaining notes are on the crystal's structure and ground state.", "r²SCAN+U can choose the wrong magnetic order, or give one to a crystal that really has none."], "caution": "The crystal's structure or ground state is in some doubt; see the notes after the results.", "structure": {"cell": {"a": 6.235, "b": 6.466, "c": 3.083}, "sites": [["Ni", "2a", 0, 0, 0], ["Ir", "2c", 0.5, 0, 0.5], ["O", "4h", 0.2052, 0, 0.5], ["O", "4i", 0, 0.3093, 0]], "relaxed_in": "r²SCAN+U (U = 2.4 eV on Ni)", "starting_structure": "a calculated one, made by putting other elements into a structure from the Materials Project or the Crystallography Open Database and relaxing it with the learned potential PET-OMat"}, "values": {"mean_charges_e": {"Ni": 1.44, "Ir": 2.22, "O": -0.92}, "mean_basin_volumes_Å3": {"Ni": 8.2, "Ir": 10.9, "O": 10.8}}, "ground_state": {"method": "r²SCAN+U", "program": "our DFT code", "energy_above_hull_meV_per_atom": 0, "magnetic_order": "antiferromagnetic"}, "notes_on_the_results": {"notes": ["The remaining notes are on the crystal's structure and ground state.", "The crystal comes out as a metal with its U, which suits insulators: a U favours moments, and an order of charges or orbitals that would open a gap can be missed.", "Spin–orbit coupling takes the ground state's density of states at the Fermi level from 0.25 to 0.13 per eV per atom."]}, "run_times": {"this_property": ["Our DFT code, r²SCAN+U single point with Bader charges (12 atoms, 720 k-points, spin-polarised): 38 s on 16 vCPUs (AMD EPYC)."]}}